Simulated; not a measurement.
{"formula": "Mg5Pt6In", "space_group": "Immm", "property": "optical response and colour of a metal", "method": {"name": "r²SCAN", "program": "dft", "known_error": "In our tests on 21 metals, its reflectance near 633 nm missed the measured one by 4 percentage points in the median, but by 19 to 28 in copper, TiN and AuAl₂, and in an earlier test by 38 in VN."}, "notes": ["The spectrum is that of independent particles, without local fields or spin–orbit coupling. The free electrons' damping isn't calculated, but taken as 0.1 eV. The transitions between bands are smeared by 0.1 eV, and their lifetimes, which would smooth peaks and dips, are left out.", "A reflectance is a flat surface's at normal incidence, and the colour is that of its mirror reflection in daylight. They and ε are means over polarisations. The film is free-standing and has that mean ε, and the sunlight is AM1.5G. The sphere is far smaller than the wavelength, and a value for a range is a mean over photon energy.", "The lowest plasmon is taken as the first energy at which ε₁ rises through zero with an ε₂ under 2, or under 5 if that zero is sharp. The strongest peak of energy loss can lie far higher. Over 8 eV ε₁ often grazes zero, so the plasmon can be many eV wide, and another zero could have counted. Its energy hasn't been tested against measurement."], "structure": {"cell": {"a": 4.2, "b": 7.173, "c": 12.598}, "sites": [["Mg", "2a", 0, 0, 0], ["Mg", "4i", 0, 0, 0.3318], ["Mg", "4j", 0.5, 0, 0.1669], ["Pt", "4h", 0, 0.2551, 0.5], ["Pt", "8l", 0, 0.2478, 0.168], ["In", "2d", 0.5, 0, 0.5]], "relaxed_in": "r²SCAN", "starting_structure": "a calculated one from the Alexandria database"}, "values": {"unscreened_plasma_energy_of_free_electrons_eV": 6.6, "least_unscreened_plasma_energy_over_polarisations_eV": 5.52, "polarisation_of_plasmon_and_onset": "along b", "lowest_plasmon_eV": 16.01, "interband_onset_eV": null, "reflectance_percent": {"450 nm": 57, "550 nm": 57, "633 nm": 60, "650 nm": 61}, "permittivity_at_633_nm": {"ε1": -6.8, "ε2": 16}, "interband_ε2": {"0.5 eV": 28, "0.75 eV": 20, "1 eV": 21, "1.25 eV": 18, "1.5 eV": 17, "2 eV": 15, "3 eV": 11, "5 eV": 5.4}, "plasmonic_quality_−ε1/ε2_at_633_nm": 0.42, "colour_CIELAB": {"L*": 81, "a*": 1, "b*": 1, "C*": 2}, "sunlight_absorbed_by_an_opaque_piece_percent": 32, "daylight_through_a_10_nm_film_percent": 28, "width_of_hyperbolic_range_eV": 0.0, "absorption_of_a_small_sphere_in_water_um2_per_um3": {"400 to 700 nm": 19, "700 to 1350 nm": 5.0}, "mean_interband_ε2_from_800_to_2500_nm": 20}, "ground_state": {"method": "r²SCAN", "program": "dft", "energy_above_hull_meV_per_atom": 0, "magnetic_order": "none"}, "notes_on_the_results": {"notes": ["The free electrons' plasma energy is 6.60 eV (5.8 along a, 8.2 along b and 5.5 along c). The plasmon is given for light polarised along b, where the crystal conducts best. That polarisation's ε₁ first rises through zero at 4.71 eV, but with an ε₂ of 5.1 that is too damped to count as a plasmon. The lowest zero that is sharp, or has little loss, is the plasmon at 16.01 eV.", "For light polarised along b, the ε₂ of the transitions between bands is already over 1 at 0.3 eV, the lowest energy that is looked at, so no onset is given. A clear window, in which it stays under 1 just above the plasmon, is looked for only where the plasmon lies under 5 eV.", "At 633 nm, depending on the polarisation, it reflects 57% along a, 66% along b and 58% along c, a contrast of 9 points.", "The absorption of a small sphere of it in water has no strong, clear peak between 0.5 and 5 eV, but rises to 76 μm² per μm³ by 5 eV. The sphere's plasmon needs ε₁ near −3.5 and a small ε₂.", "From 7.43 eV to 7.86 eV, ε₁ is negative for one polarisation and positive for another, and that is the widest of several such stretches. But to count as hyperbolic it has to be larger in size than ε₂ in both, and no such range is 0.05 eV wide. Within that stretch it comes nearest at 7.59 eV, where ε is −0.24 + 3.0i along a, 0.25 + 3.1i along b and −0.20 + 3.0i along c."]}, "run_times": {"this_property": ["r²SCAN single point with independent-particle optics (12 atoms, 324 k-points, 162-point k-mesh for the optics, 176 bands, k·p interpolation between the k-points): 2.3 min on 4 vCPUs (AMD EPYC)."]}}